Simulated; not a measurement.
{"formula": "BaCd(CO3)2", "space_group": "R-3", "property": "band gap", "method": {"name": "HSE06, without phonons or spin–orbit coupling, but for the values that name the coupling", "program": "dft", "known_error": "In our tests on crystals other than halides to which it gave 4 to 6 eV, HSE06 missed 14 measured band gaps by 0.4 eV on average, nearly always too narrow, and 28 edges of absorption by as much, either way."}, "notes": ["Coordinates of k are in the reciprocal axes of the conventional cell."], "values": {"band_gap_eV": 5.46, "gap_type": "indirect", "valence_top_at": "zone-boundary point k = (0.5, 0, 0.5)", "conduction_bottom_at": "Γ", "least_direct_gap_eV": 5.71, "least_direct_gap_at": "Γ", "band_gap_with_spin_orbit_eV": 5.46}, "structure": {"cell": {"a": 5.176, "c": 17.956}, "sites": [["Ba", "3a", 0, 0, 0], ["Cd", "3b", 0, 0, 0.5], ["C", "6c", 0, 0, 0.2423], ["O", "18f", 0.0605, 0.2732, 0.2441]], "relaxed_in": "r²SCAN", "starting_structure": "a calculated one, made by putting other elements into a structure from the Materials Project or the Crystallography Open Database and relaxing it with the learned potential PET-OMat"}, "ground_state": {"method": "r²SCAN", "program": "dft", "energy_above_hull_meV_per_atom": 31, "band_gap_eV": 4.18, "magnetic_order": "none"}, "notes_on_the_results": {"notes": ["Spin–orbit coupling doesn't change the gap in r²SCAN on this structure, and so is taken not to change HSE06's."]}, "run_times": {"this_property": ["HSE06 single point with band energies (10 atoms, 50 k-points, bands at 3 k-points): 9 s on 16 vCPUs (AMD EPYC).", "r²SCAN+SOC single point with band energies (10 atoms, 81 k-points, with a search for the band edges over many further k-points): 9 s on 16 vCPUs (Intel Xeon).", "Together these used 4.8 vCPU-minutes.", "Of these, the runs added for a study of the band edges with spin–orbit coupling (methods run: r²SCAN+SOC) used 2.4 vCPU-minutes.", "A calculation may also rest on runs that weren't added for it."]}}